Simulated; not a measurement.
{"step": "CH3CH2CH2CH3* → CH3CH2CH2CH2* + H*", "face": "TiN(100)", "about": "Part of a network of reactions for the thermal atomic layer deposition of TiN on itself. The slab was cut from the crystal at rev-vdW-DF2's lattice (a = 4.230 Å), and is 6.4 Å thick, with its lowest 50% of atoms held and N and Ti outermost. In rev-vdW-DF2 it had the lowest surface energy of 6 endings with the film's own formula, of 6 low-index faces that aren't polar, each in its smallest cell. In rev-vdW-DF2's tests of this slab with Cl, CO and an adatom, a finer k-mesh than the energies' moved an energy of adsorption by up to 0.03 eV (1.4%), a wider cell (where the site was the same) by 0.010 eV (0.5%), and more held layers by 0.12 eV (6.2%), where the percentages are of those energies' mean size. Its low work function can bring the program's warning of density in the vacuum, but 7.5 Å more vacuum moved the energies of NH₃, NH₂ and Br by under 0.001 eV (0.1% of their binding). Vibrations are taken on a rigid slab, so by the reduced mass the stretch of a bond to one of its N, other than H's, can be a quarter or more too low.", "method": "Plane-wave PAW DFT in our DFT code. rev-vdW-DF2 made the structures and vibrations, from starts that learned potentials proposed, and r²SCAN+rVV10, optB88-vdW and RPBE are single points on those structures. optB88-vdW is close kin to rev-vdW-DF2, so their agreement shows little, and RPBE has no dispersion, so it binds large fragments too weakly. A star marks what is adsorbed. Each fragment is alone in its cell on a clean face, where a film that grows is crowded and rough. Energies are electronic, with no zero-point energy unless they say so. The slab is Ti48N48, with its lowest 48 atoms held, in a cell of 1.07 nm² by 25 Å, with a dipole correction. Its k-mesh is 2×2 shifted for structures and 3×3 for energies, which are extrapolated from a Gaussian smearing of 0.2 eV. Each energy had a search for lower electronic states. rev-vdW-DF2's also tested for a magnet, and the other methods have spin only where it found one. Wavenumbers are with the slab held still, so by the reduced mass the stretch of a bond to one of its atoms is too low, by up to about half where that atom is much the lighter. Reactants and products are each at their lowest found, and apart, from runs that aren't among those timed here. Free molecules and solids were relaxed in rev-vdW-DF2 too, in cells and meshes of their own, and each method has one cutoff for them and the slab. Atoms count as bonded within 1.22 times the sum of their covalent radii plus 0.1 Å, and hollows of different stacking aren't told apart.", "search": "The learned potential PET-MAD began 18 scans and 40 guesses with the bonds half made, and refined the lowest, which it also tried at 24 other places. Another learned potential climbed from 32 copies of the lowest tops. DFT tried 4 of the lowest paths, and a lower one may exist. Moves between sites and conformers are taken to be faster than the step. One calculator jumped between all these structures, which is the likely cause of any warning on its trajectory's energy.", "known_errors": ["Against 15 barriers of small molecules on Ru, Rh, Ir and NiAl, derived from measurements (three are those of functionals that match molecular beams, one of them RPBE), the mean absolute error was 0.41 eV (46% of the mean size) in rev-vdW-DF2, 0.50 (55%) in r²SCAN+rVV10, 0.35 (39%) in optB88-vdW and 0.16 (18%) in RPBE. On average rev-vdW-DF2 put the 7 from the gas 0.56 eV (77%) too low, the 5 splittings on the surface 0.29 eV (31%) too low and the 3 recombinations 0.28 eV (22%) too high. In rev-vdW-DF2, 29 differences between them of over 0.2 eV (0.87 on average) were 58% off, and 86% had the right sign. So rev-vdW-DF2 missed our pass mark (0.2 eV and 25%, with differences under 50% off and 85% right in sign). RPBE met it. Trends between faces are barely tested. No measured case had a halogen, a precursor or a large ligand, or was on Mo or a silicide.", "A random 162 steps were searched again on PET-MAD alone, about three times as hard and from another seed. In rev-vdW-DF2 its top was over 0.1 eV lower (about 14% of a typical barrier) in 24, and that much higher in 11. Only 10 of the lower ones were converged saddles that lead to the products, and those were at most 0.5 eV lower.", "As a test of the program alone, VASP made r²SCAN+rVV10 single points on the same structures for 1099 steps of smaller fragments without spin. Its barriers differed from our DFT code's by a mean 0.004 eV (0.6% of their mean size), and by at most 0.03."], "outcome": "The top is a saddle that was converged on DFT's forces, with a negative curvature along its mode. DFT relaxations from its two sides gave the structures before and after it. Those could stop at 0.05 eV/Å, so either may be a shelf and no true minimum.", "top_above_the_reactants_eV": {"rev-vdW-DF2": 1.49, "r²SCAN+rVV10": 1.49, "optB88-vdW": 1.56, "RPBE": 1.73, "range": "0.24 eV, 15% of their mean size (0.07 eV without RPBE)"}, "top_above_the_free_molecule_eV": {"rev-vdW-DF2": 1.07, "r²SCAN+rVV10": 0.96, "optB88-vdW": 1.01, "RPBE": 2.03, "range": "1.07 eV, 84% of their mean size (0.11 eV without RPBE)", "signs": "agree"}, "reaction_energy_eV": {"rev-vdW-DF2": 1.08, "r²SCAN+rVV10": 0.83, "optB88-vdW": 0.98, "RPBE": 1.27, "range": "0.44 eV, 42% of their mean size (0.25 eV without RPBE)", "signs": "agree"}, "rates": {"about": "By transition-state theory, at kT/h over the highest in free energy of the top and the two sides, with no tunnelling, diffusion or count of equivalent paths. Where two fragments meet, a constant is per site, and is to be multiplied by both coverages. The adsorbate's atoms vibrate harmonically on a rigid slab, with imaginary modes and those under 50 cm⁻¹ raised to that, which understates the entropy of what is loosely bound.", "°C": [200, 300, 400], "forward": {"rev-vdW-DF2_zero_point_change_to_the_top_eV": -0.14, "rev-vdW-DF2_prefactor_over_the_top_at_300_°C_per_s": "2.9e+11", "log10_rate_constant_per_s": {"rev-vdW-DF2": [-2.9, -0.4, 1.4], "r²SCAN+rVV10": [-2.9, -0.4, 1.4], "optB88-vdW": [-3.7, -1.0, 0.8], "RPBE": [-5.4, -2.5, -0.4], "range": [2.5, 2.1, 1.8], "range_without_RPBE": [0.8, 0.6, 0.6]}}, "backward": {"rev-vdW-DF2_zero_point_change_to_the_top_eV": 0.04, "rev-vdW-DF2_prefactor_over_the_top_at_300_°C_per_s": "6.8e+12", "log10_rate_constant_per_s": {"rev-vdW-DF2": [8.0, 8.8, 9.4], "r²SCAN+rVV10": [5.4, 6.7, 7.6], "optB88-vdW": [6.1, 7.3, 8.1], "RPBE": [7.4, 8.4, 9.0], "range": [2.6, 2.1, 1.8], "range_without_RPBE": [2.6, 2.1, 1.8]}}, "from_the_gas": {"about": "Of an ideal gas that is trapped at every collision, and then either leaves or takes this step, on 15 sites a nm².", "collisions_per_site_and_s_at_10_Pa": [11000.0, 9600.0, 8900.0], "log10_chance_per_collision": {"rev-vdW-DF2": [-14.5, -12.6, -11.2], "r²SCAN+rVV10": [-13.4, -11.7, -10.4], "optB88-vdW": [-13.9, -12.1, -10.8], "RPBE": [-24.8, -21.1, -18.5], "range": [11.4, 9.4, 8.1], "range_without_RPBE": [1.1, 0.9, 0.8]}}}, "in_rev-vdW-DF2": {"apart": {"CH3CH2CH2CH3*": "no bond to the slab", "CH3CH2CH2CH2*": "C to 1 Ti", "H*": "H to 1 Ti"}, "along_the_path": {"before": {"eV_against_the_top_on_the_structures_mesh": -1.49, "parting_C1–H2_Å": 1.11, "bonded": "no bond to the slab"}, "top": {"eV_against_the_top_on_the_structures_mesh": 0.0, "parting_C1–H2_Å": 1.65, "bonded": "C to 1 Ti; H to 1 N and 1 Ti"}, "after": {"eV_against_the_top_on_the_structures_mesh": -0.09, "parting_C1–H2_Å": 2.12, "bonded": "C to 1 Ti; H to 1 N"}}, "at_the_top": {"bonds_to_the_slab_Å": {"C1–Ti(s)": [2.37], "H2–N(s)": [1.2], "H2–Ti(s)": [1.95]}, "own_bonds_Å": {"C1–C5": 1.53, "C5–C8": 1.53, "C8–C11": 1.52}, "bader_charge_e": -0.15, "bader_charges_e": {"C1": -0.36, "C5": 0.06, "C8": 0.07, "C11": 0.03}, "work_function_eV": {"clean": 3.17, "with_it": 3.22}, "d_band_centre_of_the_bonded_atoms_when_clean_eV": 0.79, "largest_move_of_a_slab_atom_Å": 0.14, "wavenumbers_cm-1": "759i 32 53 93 136 168 213 254 264 371 434 664 706 819 845 921 975 1004 1039 1068 1119 1162 1206 1253 1273 1328 1360 1370 1402 1424 1442 1445 1597 2831 2868 2877 2909 2922 2930 2935 2994 3005", "structure_Å": "C1 0.00 0.00 2.29; H2 -0.19 1.09 1.07; H3 -0.25 -1.07 2.38; H4 -0.86 0.52 2.75; C5 1.28 0.31 3.06; H6 2.13 -0.25 2.61; H7 1.21 -0.04 4.11; C8 1.65 1.79 3.10; H9 0.85 2.35 3.62; H10 1.65 2.23 2.08; C11 3.01 2.07 3.73; H12 3.03 1.72 4.77; H13 3.81 1.55 3.18; H14 3.24 3.15 3.74; Ti(s) 0.11 -0.49 -0.03; N(s) -0.33 1.70 0.05"}}, "notes": ["In RPBE the reactant lies above the free molecule at this structure, so that method's rates here mean little.", "No barrier was sought between the gas and its adsorbed state."], "run_times": ["a search for a fragment's poses with the learned potential PET-MAD (110 atoms): 594 s on 16 vCPUs (Intel Xeon).", "a search for a step's saddles with the learned potential PET-MAD (110 atoms): 1,010 s on 16 vCPUs (Intel Xeon).", "rev-vdW-DF2 search for a saddle and its ends in our DFT code, with the learned potential PET-MAD choosing the steps, 2 runs (110 atoms): 587 to 1,514 s each on 16 vCPUs (Intel Xeon).", "rev-vdW-DF2 relaxation of a slab in our DFT code (96 atoms): 72 s on 16 vCPUs (Intel Xeon).", "rev-vdW-DF2 single point on a slab in our DFT code, with a search for lower electronic states, 3 runs (96 to 110 atoms): 53 to 339 s each on 16 vCPUs (AMD EPYC, Intel Xeon).", "r²SCAN+rVV10 single point on a slab in our DFT code, with a search for lower electronic states, 2 runs (96 to 110 atoms): 141 to 175 s each on 16 vCPUs (AMD EPYC).", "optB88-vdW single point on a slab in our DFT code, with a search for lower electronic states, 2 runs (96 to 110 atoms): 53 to 61 s each on 16 vCPUs (AMD EPYC).", "RPBE single point on a slab in our DFT code, with a search for lower electronic states, 2 runs (96 to 110 atoms): 43 to 125 s each on 16 vCPUs (AMD EPYC, Intel Xeon).", "searches for saddles and their ends with a learned potential, and not DFT (110 atoms): 17 s on one shared H100.", "rev-vdW-DF2 force constants of an adsorbate by finite differences in our DFT code, 3 runs (110 atoms): 393 to 1,000 s each on 16 vCPUs (AMD EPYC, Intel Xeon)."]}